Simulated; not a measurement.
{"formula": "Ba3ZrSn2O9", "space_group": "P-3m1", "property": "surface energy and band edges", "of": {"face": "(1 0 -1 0)", "termination": "half a plane of O, with BaSnO at 0.84 Å, 2 O at 1.69 Å and BaZrO at 2.54 Å beneath it as cut"}, "method": {"name": "r²SCAN on a slab, with HSE06 for the band edges that are marked so", "program": "dft", "known_error": "In our tests on ten faces, ionisation energies were on average 0.4 eV off in HSE06 and 0.8 in r²SCAN, and up to 1.1 and 1.7 too low (MgO), and seven faces' affinities 0.3 and 0.4 eV off on average, and up to 0.9 and 1.2; the surface energy is untested."}, "notes": ["The cut leaves half of one plane on each side, and a face that ends in a whole plane can have very different values.", "The cut breaks 23.7 Ba–O (2.92 to 2.96 Å) and 9.5 Sn–O (2.06 to 2.07 Å) bonds per nm², for the two new faces together.", "The slab is bare and stoichiometric. A learned potential (PET-OMat) chose its cut and starting positions, from which r²SCAN relaxed it, with its middle held. A reconstruction may have been missed.", "The values leave out spin–orbit coupling.", "The remaining notes are on the crystal's structure and ground state.", "The gap in r²SCAN is typically 20 to 30% too narrow, by our tests."], "caution": "Some of these results are doubtful; see the notes after them.", "values": {"surface_energy_J_per_m2": 1.37, "ionisation_energy_eV": 6.4, "electron_affinity_eV": 2.88, "ionisation_energy_hse06_eV": 7.18, "electron_affinity_hse06_eV": 2.7, "gap_at_face_eV": 3.52, "tensile_surface_stress_averaged_over_directions_N_per_m": 0.0, "outer_atoms_move_out_from_slab_middle_A": {"O": 0.44}}, "structure": {"cell": {"a": 5.875, "c": 7.197}, "sites": [["Ba", "1a", 0, 0, 0], ["Ba", "2d", "1/3", "2/3", 0.3302], ["Zr", "1b", 0, 0, 0.5], ["Sn", "2d", "1/3", "2/3", 0.8339], ["O", "3e", 0.5, 0, 0], ["O", "6i", 0.1677, 0.8323, 0.6683]], "relaxed_in": "r²SCAN", "starting_structure": "a calculated one from the Alexandria database", "slab": {"atoms": 60, "thickness_A": 20.4, "surface_cell": {"a": 5.87, "b": 7.2, "gamma": 90.0}}}, "ground_state": {"method": "r²SCAN", "program": "dft", "energy_above_hull_meV_per_atom": 0, "magnetic_order": "none"}, "notes_on_the_results": {"notes": ["Relaxing moves O atoms by up to 1.5 Å, so the values are of a face that has rearranged, and may no longer end as it was cut."]}, "run_times": {"this_property": ["The learned potential PET-OMat, first guess at the structure, which DFT may not use (15 atoms): 7 s on 4 vCPUs (Intel Xeon).", "The learned potential PET-OMat, screening and relaxations of candidate slabs, 3 runs (at most 128 atoms): from 1.7 min (1 face) to 6.1 min (13 faces) on 16 vCPUs, summing to 9.6 min.", "r²SCAN single point, 8 runs (cell with vacuum): from 17 s (45 atoms, 9 k-points) to 59 s (90 atoms, 8 k-points) on 16 vCPUs (AMD EPYC), summing to 4.6 min.", "r²SCAN single point, 5 runs: from 15 s (15 atoms, 60 k-points) to 39 s (60 atoms, 3 k-points, cell with vacuum) on 4 vCPUs (AMD EPYC), summing to 2.1 min.", "r²SCAN relaxation in a fixed cell, 6 runs (cell with vacuum): from 30 s (45 atoms, 9 k-points, 6 steps) to 85 s (90 atoms, 6 k-points, 7 steps) on 16 vCPUs (AMD EPYC), summing to 4.3 min.", "r²SCAN single point with band energies, 3 runs (cell with vacuum): from 79 s (60 atoms, 12 k-points, bands at 22 k-points) to 2.4 min (90 atoms, 8 k-points, bands at 18 k-points) on 16 vCPUs (AMD EPYC), summing to 5.4 min.", "r²SCAN single point with band energies (15 atoms, 36 k-points, bands at 1 k-point): 7 s on 4 vCPUs (AMD EPYC).", "HSE06 single point with band energies (15 atoms, 36 k-points, bands at 1 k-point): 16 s on 16 vCPUs (AMD EPYC).", "HSE06 single point, 3 runs (cell with vacuum): from 58 s (45 atoms, 6 k-points) to 82 s (60 atoms, 3 k-points) on 16 vCPUs (AMD EPYC), summing to 3.5 min.", "Together these used 7.6 vCPU-hours.", "These runs were for 3 cuts of its faces together."]}}